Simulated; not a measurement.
{"property": "hyperfine couplings of a paramagnetic defect, as ESR and ENDOR would see them", "host": "monoclinic HfO₂", "formula": "HfO2", "defect": "As on a site of Hf", "symbol": "As_Hf", "charge": -2, "spin_S": "1/2", "method": "Every coupling is calculated by DFT, and not measured, in the plane-wave PAW program VASP 6.6.1 (a patched build), with the tensors as in Szász, Hornos, Marsman and Gali (Phys. Rev. B 88, 075202). Each is under its method's name: the screened hybrid HSE06; DD-PBE0, an unscreened hybrid with a share of 1/ε∞ = 0.22 of exact exchange (with ε∞ from r²SCAN in our DFT code); the meta-GGA r²SCAN; or the GGA PBEsol. With less exact exchange a trapped carrier tends to spread further. The cell has 144 sites, on r²SCAN's lattice from our DFT code, with the Γ point alone, a cutoff of 400 eV and the PAW files As_GW, Hf_sv and O. The starting structure and the spin came from an earlier search over sites, shapes and spins, in r²SCAN and HSE06 in our DFT code. HSE06 relaxed it at that spin, aiming at forces under 0.05 eV/Å. Each method was then made self-consistent at that one structure and spin, from HSE06's orbitals. The contact term includes VASP's perturbative term for the core's polarisation at O, which VASP finds with a GGA's potential in every method. It leaves out the frozen core's polarisation at As and Hf. No quadrupole coupling is given for Hf, as the field gradient there depends too much on the PAW file or on spin–orbit coupling. The calculation is scalar-relativistic, with no spin–orbit coupling, and so has no g shift and no orbital term. It has no vibrations either. Nuclear spins, moments and abundances are from EasySpin's table, after Stone (IAEA INDC(NDS)-0658 and 0650).", "lab_check": "For nuclei other than transition-metal guests' own, the method passed its check against 73 measured couplings of 45 centres: HSE06's median error in a coupling's size was 7%, with 65 within 30%. DD-PBE0's was 7%, r²SCAN's 10% and PBEsol's 19%. HSE06's median error in 16 measured quadrupole couplings' sizes was 8%, and 58 of 71 centres had the point group of their source's model. Signs weren't checked, and many of the measured values were read from abstracts or from others' tables. Another 8 measured centres have no finished calculation.", "known_error": "In tests in HSE06 on a few centres, the largest coupling of the atom with the most spin changed by up to 7% in a cell twice as large (5 centres, in SiC, AlN, Si₃N₄ and HfO₂), by up to 3% with a higher cutoff and finer grids (9 centres), and by under 1% when relaxed further (10). In the first two of those tests, weaker couplings changed by up to 11% and 6%. All of those were at the Γ point. For five more centres in smaller cells of InGaZnO₄, In₂O₃ and ZnO, three of them at a mean-value point, the higher cutoff and finer grids changed none by over 4%. In narrower gaps the spin reaches further, and the errors are larger: for Se⁺ in Si, in PBEsol, 512 sites on a mesh changed the nearest Si's coupling by about 20%, and a weaker one by over a factor of two. Each PAW file was tested on a few small radicals or free ions, against all-electron X2C in PySCF in the same functional, with the coupling's operator by our own code. Each isotope below has VASP's error in a for the worst test with s-like spin, and for the worst with pure p or d spin, whose a comes from polarisation alone, where there was such a test. Those errors are percentages of the all-electron HSE06 value, and a positive one lies on the side away from zero. With p or d spin, much of r²SCAN's and PBEsol's difference from HSE06 in a is this error in the core's treatment, so b and the atoms' spins compare the functionals more fairly. The field gradients weren't tested in that way. Quadrupole couplings of B, Zn, Ga, Ge and In may be somewhat off. Searching 47 defects again, with three times the random moves, found a state that was over 0.1 eV lower at 5 of their 154 stable charges (3%), all in oxides.", "definitions": "Couplings are for H = S·A·I, with the state's whole spin S, and include the sign of the isotope's magnetic moment. The isotropic part a is the contact term. The axial part b is half of the dipolar principal value of largest size, so an axial tensor has a + 2b along its axis and a − b across it. At g = 2, 28.0 MHz splits a line by 1 mT. Vzz is the electric field gradient's principal value of largest size, and η is |Vxx − Vyy|/|Vzz|. In the methods other than HSE06, b and Vzz are from the principal values whose axes lie nearest to HSE06's. An atom's spin is the net spin, in electrons, of all the space that is nearer to it than to any other atom, so a vacancy's is shared among its neighbours. The parts by angular momentum are those within its PAW sphere, which misses much of a diffuse orbital and can take in some of a neighbour's. Places are in Å from the defect's middle. They and the axes are in the Cartesian frame of the primitive cell below. A small v is a vacancy.", "notes": ["In the search this charge was never the lowest, at any Fermi level in the gap, so it would be seen only out of equilibrium, as after light or irradiation."], "structure_in_HSE06": {"in_words": "One As lies 0.57 Å from a 7-fold site of Hf, with 3 O at 1.85 to 2.37 Å.", "atoms_as_element_x_y_z_spin": ["As 0.00 0.00 0.00 0.62", "O 1.49 -0.92 0.61 0.03", "O 0.77 1.67 -0.29 0.06", "O -1.23 -1.63 -1.20 0.05", "O -1.67 1.20 -1.40 0.03", "O 0.38 0.72 2.47 0.04", "O -1.66 -1.67 1.63 0.02", "O -2.18 1.29 1.51 0.02"]}, "spin_on_all_atoms_by_element": {"HSE06": {"As": 0.62, "Hf": 0.05, "O": 0.33}, "DD-PBE0": {"As": 0.61, "Hf": 0.06, "O": 0.33}, "r²SCAN": {"As": 0.6, "Hf": 0.07, "O": 0.33}, "PBEsol": {"As": 0.54, "Hf": 0.11, "O": 0.35}}, "isotopes": {"⁷⁵As": {"I": "3/2", "γ/2π_MHz/T": 7.315, "Q_barn": 0.314, "natural_abundance_percent": 100.0, "tests_on_radicals": {"with s-like spin": {"all_electron_a_in_HSE06_MHz": 1127, "VASP's_error_percent": {"HSE06": 2, "r²SCAN": -3, "PBEsol": 3}}, "with pure p spin": {"all_electron_a_in_HSE06_MHz": -25.0, "VASP's_error_percent": {"HSE06": 43, "r²SCAN": 218, "PBEsol": -30}}, "VASP's_error_in_b_in_HSE06_percent": 1}}, "¹⁷O": {"I": "5/2", "γ/2π_MHz/T": -5.774, "Q_barn": -0.0256, "natural_abundance_percent": 0.038, "tests_on_radicals": {"with s-like spin": {"all_electron_a_in_HSE06_MHz": -275, "VASP's_error_percent": {"HSE06": 3, "r²SCAN": 15, "PBEsol": 6}}, "with pure p spin": {"all_electron_a_in_HSE06_MHz": -58.8, "VASP's_error_percent": {"HSE06": 5, "r²SCAN": 69, "PBEsol": 19}}, "VASP's_error_in_b_in_HSE06_percent": 2}}, "¹⁷⁷Hf": {"I": "7/2", "γ/2π_MHz/T": 1.728, "Q_barn": 3.37, "natural_abundance_percent": 18.6, "tests_on_radicals": {"with pure d spin": "none", "with s-like spin": {"all_electron_a_in_HSE06_MHz": 511, "VASP's_error_percent": {"HSE06": 10, "r²SCAN": 10, "PBEsol": 12}}, "VASP's_error_in_b_in_HSE06_percent": -7}}}, "about_the_shells": "No symmetry was imposed on the runs. The approximate point group has those of the crystal's operations that keep the nearby atoms within 0.07 Å (0.2 Å in a flexible network, if its bonds match), and the main spins and their couplings within 15%, in HSE06 or on a mesh if one was run. Spins and tensors are averaged over it, since the supercell and its k-point often have less symmetry than the defect. Where they split like nuclei by more than that, the group found is too low. A shell is the nuclei of one element that lie about as far from the defect's middle and whose principal values match within about 5% of the largest, by symmetry or by chance. Its values are their mean, and its place, neighbours and axis are those of one of them. Only the defect's own atoms, those with the most spin and the most strongly coupled are given, and none that lies nearly as close to the defect's image in the next cell. The values are for one frozen structure, whose spin can be gathered on fewer atoms than ESR finds. A real centre that hops or tunnels between like distortions shows their average, and one on another of the host's sites may differ.", "approximate_point_group": "C1", "shells": [{"nucleus": "⁷⁵As", "count": 1, "role": "the defect's own and the one with the most spin in HSE06", "place_Å": "0.00 0.00 0.00", "neighbours": "2 O at 1.85 to 1.86 Å", "spin_on_each_atom": {"HSE06": 0.618, "DD-PBE0": 0.612, "r²SCAN": 0.596, "PBEsol": 0.542}, "spin_in_its_sphere_in_HSE06": {"s": 0.002, "p": 0.383, "d": 0.008}, "isotropic_a_MHz": {"HSE06": -137, "DD-PBE0": -149, "r²SCAN": -106, "PBEsol": -102}, "axial_b_MHz": {"HSE06": 290, "DD-PBE0": 287, "r²SCAN": 285, "PBEsol": 251}, "principal_values_in_HSE06_MHz": [444, -434, -420], "axis_of_b_in_HSE06": "-0.33 0.19 0.92", "quadrupole_coupling_eQVzz/h_MHz": {"HSE06": -274, "DD-PBE0": -271, "r²SCAN": -265, "PBEsol": -228}, "η_in_HSE06": 0.3}, {"nucleus": "¹⁷O", "count": 1, "place_Å": "0.38 0.72 2.47", "from_the_nearest_atom_with_the_most_spin_Å": 2.6, "neighbours": "2 Hf at 1.96 to 1.97 Å", "spin_on_each_atom": {"HSE06": 0.042, "DD-PBE0": 0.042, "r²SCAN": 0.041, "PBEsol": 0.04}, "spin_in_its_sphere_in_HSE06": {"s": 0.004, "p": 0.024}, "isotropic_a_MHz": {"HSE06": -31.5, "DD-PBE0": -31.0, "r²SCAN": -33.5, "PBEsol": -25.7}, "core's_part_of_a_in_HSE06_MHz": 3.64, "axial_b_MHz": {"HSE06": -5.0, "DD-PBE0": -4.98, "r²SCAN": -5.07, "PBEsol": -4.66}, "principal_values_in_HSE06_MHz": [-41.5, -26.6, -26.4], "axis_of_b_in_HSE06": "0.25 0.33 0.91", "quadrupole_coupling_eQVzz/h_MHz": {"HSE06": 0.97, "DD-PBE0": 0.96, "r²SCAN": 0.94, "PBEsol": 0.74}, "η_in_HSE06": 0.62}, {"nucleus": "¹⁷O", "count": 1, "place_Å": "-1.23 -1.63 -1.20", "from_the_nearest_atom_with_the_most_spin_Å": 2.37, "neighbours": "3 Hf at 2.05 to 2.14 Å", "spin_on_each_atom": {"HSE06": 0.045, "DD-PBE0": 0.045, "r²SCAN": 0.044, "PBEsol": 0.046}, "spin_in_its_sphere_in_HSE06": {"s": 0.003, "p": 0.022}, "isotropic_a_MHz": {"HSE06": -26.2, "DD-PBE0": -26.2, "r²SCAN": -27.3, "PBEsol": -24.1}, "core's_part_of_a_in_HSE06_MHz": 3.5, "axial_b_MHz": {"HSE06": -5.25, "DD-PBE0": -5.27, "r²SCAN": -5.49, "PBEsol": -4.96}, "principal_values_in_HSE06_MHz": [-36.8, -21.3, -20.7], "axis_of_b_in_HSE06": "0.81 0.58 0.01", "quadrupole_coupling_eQVzz/h_MHz": {"HSE06": 0.86, "DD-PBE0": 0.84, "r²SCAN": 0.7, "PBEsol": 0.53}, "η_in_HSE06": 0.79}, {"nucleus": "¹⁷O", "count": 1, "place_Å": "0.77 1.67 -0.29", "from_the_nearest_atom_with_the_most_spin_Å": 1.86, "neighbours": "1 As at 1.86 Å and 2 Hf at 2.02 to 2.16 Å", "spin_on_each_atom": {"HSE06": 0.064, "DD-PBE0": 0.064, "r²SCAN": 0.066, "PBEsol": 0.062}, "spin_in_its_sphere_in_HSE06": {"s": 0.001, "p": 0.034}, "isotropic_a_MHz": {"HSE06": -8.81, "DD-PBE0": -8.45, "r²SCAN": -16.7, "PBEsol": -4.88}, "core's_part_of_a_in_HSE06_MHz": 6.39, "axial_b_MHz": {"HSE06": -8.65, "DD-PBE0": -8.63, "r²SCAN": -8.56, "PBEsol": -7.79}, "principal_values_in_HSE06_MHz": [-26.1, -0.22, -0.09], "axis_of_b_in_HSE06": "-0.15 0.67 0.73", "quadrupole_coupling_eQVzz/h_MHz": {"HSE06": -3.77, "DD-PBE0": -3.73, "r²SCAN": -3.76, "PBEsol": -3.51}, "η_in_HSE06": 0.52}, {"nucleus": "¹⁷O", "count": 1, "place_Å": "1.23 0.73 -2.98", "from_the_nearest_atom_with_the_most_spin_Å": 3.31, "neighbours": "3 Hf at 2.04 to 2.14 Å", "spin_on_each_atom": {"HSE06": 0.036, "DD-PBE0": 0.037, "r²SCAN": 0.037, "PBEsol": 0.038}, "spin_in_its_sphere_in_HSE06": {"s": 0.002, "p": 0.013}, "isotropic_a_MHz": {"HSE06": -13.2, "DD-PBE0": -13.2, "r²SCAN": -15.1, "PBEsol": -12.5}, "core's_part_of_a_in_HSE06_MHz": 2.12, "axial_b_MHz": {"HSE06": -2.99, "DD-PBE0": -3.02, "r²SCAN": -3.38, "PBEsol": -2.95}, "principal_values_in_HSE06_MHz": [-19.2, -10.3, -10.1], "axis_of_b_in_HSE06": "-0.51 -0.46 0.73", "quadrupole_coupling_eQVzz/h_MHz": {"HSE06": 0.93, "DD-PBE0": 0.89, "r²SCAN": 0.73, "PBEsol": 0.66}, "η_in_HSE06": 0.81}, {"nucleus": "¹⁷O", "count": 1, "place_Å": "-1.66 -1.67 1.63", "from_the_nearest_atom_with_the_most_spin_Å": 2.86, "neighbours": "3 Hf at 2.04 to 2.14 Å", "spin_on_each_atom": {"HSE06": 0.016, "DD-PBE0": 0.016, "r²SCAN": 0.015, "PBEsol": 0.016}, "spin_in_its_sphere_in_HSE06": {"s": 0.001, "p": 0.006}, "isotropic_a_MHz": {"HSE06": -13.4, "DD-PBE0": -13.5, "r²SCAN": -13.9, "PBEsol": -12.5}, "core's_part_of_a_in_HSE06_MHz": 0.76, "axial_b_MHz": {"HSE06": -1.41, "DD-PBE0": -1.42, "r²SCAN": -1.41, "PBEsol": -1.28}, "principal_values_in_HSE06_MHz": [-16.3, -12.1, -12.0], "axis_of_b_in_HSE06": "0.51 0.69 -0.52", "quadrupole_coupling_eQVzz/h_MHz": {"HSE06": 0.89, "DD-PBE0": 0.88, "r²SCAN": 0.89, "PBEsol": 0.81}, "η_in_HSE06": 0.88}, {"nucleus": "¹⁷O", "count": 1, "place_Å": "-2.18 1.29 1.51", "from_the_nearest_atom_with_the_most_spin_Å": 2.95, "neighbours": "3 Hf at 2.05 to 2.15 Å", "spin_on_each_atom": {"HSE06": 0.021, "DD-PBE0": 0.021, "r²SCAN": 0.02, "PBEsol": 0.02}, "spin_in_its_sphere_in_HSE06": {"s": 0.001, "p": 0.008}, "isotropic_a_MHz": {"HSE06": -12.3, "DD-PBE0": -12.3, "r²SCAN": -13.1, "PBEsol": -11.3}, "core's_part_of_a_in_HSE06_MHz": 1.16, "axial_b_MHz": {"HSE06": -1.85, "DD-PBE0": -1.86, "r²SCAN": -1.88, "PBEsol": -1.62}, "principal_values_in_HSE06_MHz": [-16.0, -10.5, -10.4], "axis_of_b_in_HSE06": "0.73 -0.42 -0.54", "quadrupole_coupling_eQVzz/h_MHz": {"HSE06": 1.05, "DD-PBE0": 1.01, "r²SCAN": 0.89, "PBEsol": 0.76}, "η_in_HSE06": 0.35}, {"nucleus": "¹⁷⁷Hf", "count": 1, "place_Å": "2.01 -0.36 2.58", "from_the_nearest_atom_with_the_most_spin_Å": 3.29, "neighbours": "7 O at 1.96 to 2.27 Å", "spin_on_each_atom": {"HSE06": 0.004, "DD-PBE0": 0.004, "r²SCAN": 0.005, "PBEsol": 0.005}, "spin_in_its_sphere_in_HSE06": {"d": 0.004}, "isotropic_a_MHz": {"HSE06": 5.29, "DD-PBE0": 5.41, "r²SCAN": 5.5, "PBEsol": 6.38}, "axial_b_MHz": {"HSE06": 0.89, "DD-PBE0": 0.9, "r²SCAN": 0.84, "PBEsol": 0.91}, "principal_values_in_HSE06_MHz": [7.07, 4.46, 4.34], "axis_of_b_in_HSE06": "0.14 0.43 0.89"}], "agreement_between_methods": {"about": "Each is against HSE06. The overlap is 1 − Σ|s − s′|/Σ(|s| + |s′|) over all atoms, and is 1 where their spins are the same. The counts and the mean are over the shells above that have a principal value of 5 MHz or more in HSE06, and the mean is of the changes' sizes, in the principal value whose axis lies nearest to that of HSE06's largest. DD-PBE0 has nearly HSE06's share of exact exchange in this host, so their agreement is little test.", "DD-PBE0": {"overlap_of_the_atoms'_spins": 0.99, "shells_with_the_same_sign_of_a": "8 of 8", "same_strongest_shell": true, "mean_change_in_the_largest_principal_value_percent": 1}, "r²SCAN": {"overlap_of_the_atoms'_spins": 0.97, "shells_with_the_same_sign_of_a": "8 of 8", "same_strongest_shell": true, "mean_change_in_the_largest_principal_value_percent": 8}, "PBEsol": {"overlap_of_the_atoms'_spins": 0.92, "shells_with_the_same_sign_of_a": "8 of 8", "same_strongest_shell": true, "mean_change_in_the_largest_principal_value_percent": 11}}, "host_crystal": {"space_group": "P2_1/c", "primitive_cell_Å": ["5.1136 0.0000 -0.0068", "0.0000 5.1816 0.0000", "-0.8647 0.0000 5.2237"], "supercell_matrix": [[-1, 2, -1], [1, 2, 1], [2, -1, -1]], "nearest_image_Å": 12.4}, "run_times": ["a rough start in PBEsol or PBEsol+U, an HSE06 relaxation, and the couplings in HSE06 and then in the three other methods, in VASP (144 atoms): 7,332 s on 16 vCPUs (AMD EPYC)."]}